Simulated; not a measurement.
{"formula": "CaPb(CO3)2", "space_group": "R-3", "property": "refractive index and optical absorption", "method": {"name": "r²SCAN with spin–orbit coupling, by independent particles, with the shift that would give HSE06's gap without the coupling, and without excitons, local fields or phonons", "program": "dft", "known_error": "In our tests it missed 15 measured gaps of compounds of Tl, Pb or Bi by 0.4 eV on average, mostly too low, and eight refractive indices were 4% too high."}, "notes": ["Each transition is smeared by 0.1 eV, which limits how well an onset is placed.", "Local fields, which are strong in a molecule or a molecular ion, would lower the index most along its bonds, and can halve the birefringence, though they hardly changed a carbonate's.", "The remaining notes are on the crystal's structure and ground state.", "The gap in r²SCAN is typically 20 to 30% too narrow, by our tests.", "With spin–orbit coupling a gap in r²SCAN is usually too narrow, so it needn't be nearer the real one than the gap without."], "values": {"refractive_index_at_long_wavelengths": 1.8, "electronic_permittivity": 3.25, "refractive_index_at_589_nm": 1.84, "refractive_index_at_589_nm_by_polarisation": {"across c": 1.9, "along c": 1.7}, "birefringence_at_long_wavelengths": 0.183, "birefringence_at_589_nm": 0.197, "abbe_number": 31, "onset_of_direct_absorption_at_1_per_μm_eV": 5.19, "onset_above_band_gap_eV": 0.15, "onset_of_direct_absorption_at_10_per_μm_eV": 5.19, "direct_absorption_at_589_nm_per_μm": 0, "efficiency_of_an_ideal_solar_cell_0.5_μm_thick_by_direct_absorption_percent": 0.0}, "structure": {"cell": {"a": 5.15, "c": 17.542}, "sites": [["Ca", "3a", 0, 0, 0], ["Pb", "3b", 0, 0, 0.5], ["C", "6c", 0, 0, 0.2531], ["O", "18f", 0.0371, 0.2663, 0.7473]], "relaxed_in": "r²SCAN", "starting_structure": "a calculated one, made by putting other elements into a structure from the Materials Project or the Crystallography Open Database and relaxing it with the learned potential PET-OMat"}, "ground_state": {"method": "r²SCAN", "program": "dft", "energy_above_hull_meV_per_atom": 10, "magnetic_order": "none"}, "notes_on_the_results": {"notes": ["Every transition is moved up by 0.99 eV, which without the coupling would make the least direct gap 5.79 eV, as in HSE06. The coupling narrows r²SCAN's least direct gap by 0.61 eV, to 4.20 eV, which the shift makes 5.19 eV. It narrows r²SCAN's band gap by 0.58 eV, and the same change turns the 5.62 eV in HSE06 into 5.04 eV.", "Up to 12 eV, the mean ε₂, smoothed by 0.1 eV, has 5 peaks, of which the lowest in energy and the most prominent are 3.3 at 5.3 eV, 3.8 at 6.7 eV, 3.8 at 7.3 eV and 5.2 at 8.8 eV.", "Without the coupling, by the same functional and shift, absorption would reach 1 per μm at 5.79 eV, which is 0.17 eV above its band gap of 5.62 eV; the index at 589 nm would be 1.81; the Abbe number would be 37.0; a film's efficiency would be 0.0%."]}, "run_times": {"this_property": ["r²SCAN single point, 2 runs (10 atoms): 6 s (81 k-points) and 11 s (320 k-points) on 4 vCPUs (Intel Xeon).", "HSE06 single point with band energies (10 atoms, 50 k-points, bands at 4 k-points): 8 s on 16 vCPUs (AMD EPYC).", "r²SCAN+SOC single point with band energies (10 atoms, 81 k-points, with a search for the band edges over many further k-points): 13 s on 16 vCPUs (Intel Xeon).", "r²SCAN+SOC single point with independent-particle optics (10 atoms, 100 k-points, 6,400-point k-mesh for the optics, 138 bands): 4.5 min on 16 vCPUs (AMD EPYC).", "r²SCAN single point with independent-particle optics (10 atoms, 100 k-points, 6,400-point k-mesh for the optics, 69 bands): 29 s on 16 vCPUs (Intel Xeon).", "r²SCAN single point with independent-particle optics (10 atoms, 196 k-points, 69 bands, k·p interpolation between the k-points): 31 s on 4 vCPUs (Intel Xeon).", "Together these used 89 vCPU-minutes."]}}